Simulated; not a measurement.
{"formula": "MgHgS2", "space_group": "Cm", "property": "spin–orbit splittings at the band edges", "method": {"name": "r²SCAN with spin–orbit coupling", "program": "dft", "known_error": "In our tests on 11 semiconductors with no atom heavier than tellurium, r²SCAN's split-off energies were typically 5% under the measured ones (in Carrier and Wei, arXiv:cond-mat/0403409), while its gaps are usually too narrow, and its spin splittings have had only one test against measurement (Sakano et al., arXiv:1205.3005)."}, "notes": ["The bands, and so the gap, were made self-consistent with spin–orbit coupling, with no atom moved.", "Coordinates of k are in the reciprocal axes of the conventional cell.", "The remaining notes are on the crystal's structure and ground state.", "The gap in r²SCAN is typically 20 to 30% too narrow, by our tests."], "structure": {"cell": {"a": 13.597, "b": 4.113, "c": 7.047, "beta": 100.27}, "sites": [["Mg", "2a", 0, 0, 0], ["Mg", "2a", 0.2533, 0, 0.7495], ["Hg", "2a", 0.5029, 0, 0.5053], ["Hg", "2a", 0.7493, 0, 0.2364], ["S", "2a", 0.0709, 0, 0.7035], ["S", "2a", 0.3114, 0, 0.4403], ["S", "2a", 0.5571, 0, 0.1745], ["S", "2a", 0.8171, 0, 0.9194]], "relaxed_in": "r²SCAN", "starting_structure": "a calculated one from the Alexandria database"}, "values": {"r²SCAN_gap_without_the_coupling_eV": 1.49, "r²SCAN_gap_with_the_coupling_eV": 1.47, "valence_top_at": "near k = (0.01, 0.01, 0)", "conduction_bottom_at": "Γ", "valence_spin_splitting_meV": 15, "valence_spin_splitting_coefficient_α_eV_Å": 0.49, "conduction_spin_splitting_meV": 0, "conduction_spin_splitting_coefficient_α_eV_Å": 0.09}, "ground_state": {"method": "r²SCAN", "program": "dft", "energy_above_hull_meV_per_atom": 36, "magnetic_order": "none"}, "notes_on_the_results": {"notes": ["Without the coupling, the valence edge at Γ has three levels within 212 meV. With it, the second pair of levels there lies 131 meV lower than the first, and the third 215 meV lower. The closest fit to one threefold level has a split-off energy of 37 meV. That doesn't count as a value, since unrelated levels can fit so small an energy by chance.", "Without the coupling, the conduction edge isn't a threefold level that lies clear of the other bands, so it gets no split-off energy.", "Spins at the valence edge: the band's two branches lie 15 meV apart. The edge lies 0.017 Å⁻¹ from Γ, where time reversal makes them meet, and 2.7 meV higher than the band there. Near Γ they part by 2αk, with a linear coefficient α of 0.49 eV Å along [0 1 0], 0.06 roughly along [3 0 −2], and next to nothing at right angles to both. The spins keep mostly to one axis, along [1 0 −1]. Their component along it makes up 98% of their squared length, with each direction of k weighted by its splitting squared. Rashba's pattern makes up 62% of the spins' squared length, with the same weights.", "Spins at the conduction edge: the band's two branches lie within 1 meV of each other. Near Γ they part by 2αk, with a linear coefficient α of 0.09 eV Å along [0 1 0] and next to nothing across it. The spins keep mostly to one axis, along [3 0 −2]. Their component along it makes up 92% of their squared length, with each direction of k weighted by its splitting squared. Rashba's pattern makes up 34% of the spins' squared length, with the same weights."]}, "run_times": {"this_property": ["r²SCAN+SOC single point with band energies (8 atoms, 60 k-points, with a search for the band edges over many further k-points): 19 s on 16 vCPUs (AMD EPYC)."]}}